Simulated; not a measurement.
{"formula": "NiPd3Au4", "space_group": "I4/mmm", "property": "altermagnetism and spin splitting", "method": {"name": "r²SCAN", "program": "dft", "known_error": "Its classing of a given order agreed with a second analysis for all 137 antiferromagnets in our tests, so it is as sure as the calculated order and structure."}, "notes": ["In the calculated order, spins are opposed in half of the Ni–Ni pairs at 4.01 Å and in all at 5.68 Å. The real crystal's pattern can be another.", "The values leave out spin–orbit coupling.", "The remaining notes are on the crystal's structure and ground state.", "r²SCAN can give a metal moments that are too large, or that the real one lacks, and can choose the wrong order."], "caution": "The crystal's structure or ground state is in some doubt; see the notes after the results.", "structure": {"cell": {"a": 4.013, "c": 15.659}, "sites": [["Ni", "2a", 0, 0, 0], ["Pd", "2b", 0, 0, 0.5], ["Pd", "4e", 0, 0, 0.2505], ["Au", "8g", 0, 0.5, 0.122]], "relaxed_in": "r²SCAN", "starting_structure": "a calculated one from the Alexandria database"}, "values": {"is_altermagnet": false, "largest_spin_moment_within_a_sphere_μB": 1.05}, "ground_state": {"method": "r²SCAN", "program": "dft", "energy_above_hull_meV_per_atom": 56, "magnetic_order": "antiferromagnetic", "kind_of_order_is_decided_in_this_method": false}, "notes_on_the_results": {"notes": ["It isn't an altermagnet, since a translation takes one spin's atoms to the other's, which makes the two spins' bands the same at every k-point. None of the orders that were searched is one.", "The remaining notes are on the crystal's structure and ground state.", "The magnetic order is undecided, since the lowest states are too close to rank with confidence."]}}